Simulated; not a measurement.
{"formula": "Rb3Cu2CoF9", "space_group": "Cm", "property": "effective masses", "method": {"name": "r²SCAN+U without spin–orbit coupling or phonons, as the bare bands' conductivity masses, averaged over each edge's carriers at 300 K", "program": "The DFT code and BoltzTraP2 26.3.1"}, "notes": ["A carrier's mass is the harmonic mean over directions.", "The distance to the next band is the least at one k-point, among the states within 0.1 eV of the edge.", "A density-of-states mass is that of one band with both spins which would hold as many carriers.", "The moments are held in their order, which a real crystal may have lost at 300 K. Another order, even of nearly the same energy, can halve or double a heavy mass.", "These masses can depend strongly on the U, and with the same U two codes differed by a quarter in one of our tests. Real carriers in such a crystal may hop as small polarons, which are left out.", "Coordinates of k are in the reciprocal axes of the conventional cell.", "The remaining notes are on the crystal's structure and ground state.", "r²SCAN+U can choose the wrong magnetic order, or give one to a crystal that really has none.", "With a U, an order of the d orbitals can distort a crystal far more than it really does."], "caution": "Some of these results are doubtful; see the notes after them.", "structure": {"cell": {"a": 10.147, "b": 5.774, "c": 7.141, "beta": 91.18}, "sites": [["Rb", "2a", 0, 0, 0], ["Rb", "2a", 0.3277, 0, 0.6676], ["Rb", "2a", 0.6584, 0, 0.3312], ["Cu", "2a", 0.3289, 0, 0.1678], ["Cu", "2a", 0.6668, 0, 0.8305], ["Co", "2a", 0.9914, 0, 0.501], ["F", "2a", 0.1475, 0, 0.3372], ["F", "2a", 0.5202, 0, 0.9858], ["F", "2a", 0.8194, 0, 0.6726], ["F", "4b", 0.0741, 0.2473, 0.6648], ["F", "4b", 0.2572, 0.2383, 0.0044], ["F", "4b", 0.4048, 0.2416, 0.3305]], "relaxed_in": "r²SCAN+U (U = 2.3 eV on Co)", "starting_structure": "a calculated one from the Alexandria database"}, "values": {"electron_mass_mₑ": 3.0, "electron_masses_by_direction_mₑ": {"along b": 1.2, "at 11° from the normal to the ab plane": 6.4, "at 11° from a": 21}, "electron_density_of_states_mass_mₑ": 4.1, "effective_density_of_conduction_states_at_300_K_per_cm3": 2e+20, "conduction_bottom_at": "zone-boundary point k = (0.5, 0.5, 0)", "distance_to_the_next_conduction_band_of_its_spin_eV": 0.48, "distance_to_the_conduction_bottom_of_the_other_spin_eV": 2.66, "hole_mass_mₑ": 3.2, "hole_masses_by_direction_mₑ": {"at 27° from [10−1]": 2.1, "along b": 4.1, "at 7° from [101]": 4.4}, "hole_density_of_states_mass_mₑ": 2.9, "effective_density_of_valence_states_at_300_K_per_cm3": 1.2e+20, "valence_top_at": "near k = (0, 0.56, 0)", "distance_to_the_next_valence_band_of_its_spin_eV": 0.17, "distance_to_the_valence_top_of_the_other_spin_eV": 0.53}, "ground_state": {"method": "r²SCAN+U", "program": "dft", "energy_above_hull_meV_per_atom": 18, "magnetic_order": "ferrimagnetic"}, "notes_on_the_results": {"notes": ["HSE06 puts the valence top at zone-boundary point k = (1, 0, 0), so the holes' masses may differ from these.", "The gap of these bands, 0.68 eV, is well under HSE06's, 3.03, but HSE06 can overstate the gaps of such compounds, so either may be the nearer.", "The remaining notes are on the crystal's structure and ground state.", "The crystal's relaxation began in space group P-3m1 with 15 atoms in the primitive cell, and didn't keep that symmetry.", "The crystal has moments on Cu, which has no U, and in our tests on such compounds the gap in r²SCAN+U was typically a third of HSE06's."], "on_the_method": {"known_error": "We have no test on magnets or on bands as narrow as its holes', whose masses depend strongly on the functional and the U, and whose real carriers often hop as small polarons."}}, "run_times": {"this_property": ["r²SCAN+U single point with band energies, 6 runs (15 atoms, 240 k-points, spin-polarised): from 31 s (bands at 1 k-point) to 2.3 min (bands at 320 k-points) on 16 vCPUs (Intel Xeon), summing to 8.5 min.", "BoltzTraP2, band interpolation and Boltzmann transport (15 atoms, 3 bands, 591 irreducible k-points): 6 s on 4 vCPUs (Intel Xeon).", "Together these used 2.3 vCPU-hours."]}}